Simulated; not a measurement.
{"film": "amorphous In₂O₃ (in cells of 150 atoms)", "defect": "a proton", "series": "Protons in whole cells of amorphous oxides, from film to film", "method": "Plane-wave PAW DFT in our DFT code, at the one k-point (¼, ¼, ¼) and at the film's own fixed lattice. r²SCAN found the structures, with the middle of a smooth cutoff at 330 eV in the searches and then at 540 eV. HSE06, DD-PBE0 and HISS are single points at those structures, at 510 eV. DD-PBE0 has 1/ε∞ = 0.238 of exact exchange, by the film's calculated ε∞, and HISS is a double range-separated hybrid. An even number of electrons was relaxed without spin, and then tested for a lower magnetic state in r²SCAN, but not in the hybrids. \"HSE06, relaxed\" has each structure converged again in HSE06. The search alone was at the k-point (½, ½, ½). A site is named by the metals about its O in the perfect film. The proton was relaxed from three starts on every O, and from more on the lower ones, with no anneal of the film. The hydride was relaxed in holes throughout the cell, and again about the lowest. A minimum or a hop wasn't kept if its atoms that move over 0.5 Å are 20 or more, and form a chain across the cell, and so join their own images. A glass can relax for good when it's disturbed. So at low or limiting minima the defect was undone and the film relaxed, and any gain of over 0.05 eV was added back there, and at each minimum that is nearer to that film than to the first. That test can miss a gain, so a low site may still owe some of its depth to one. It can also find a gain that a form hadn't taken, which puts that form too high. At −1, H was also searched throughout the cell as a hydroxyl beside two electrons that metals trap, mostly by drawing two metals together as the O between them made way, or by making room for a lone pair on any Sn, Sb or Ge. That search was at (¼, ¼, ¼), and passed over any form whose undoing left the glass itself lower. Each such form has its own correction for images. It had no hops, so how fast it arises is unknown. Hops between those minima were then tried in rounds, the likeliest to carry the flow first, by nudged elastic bands or from guessed saddles, and each saddle was converged and relaxed down both sides. It gets the lesser of their gains, and lies no lower than either. A converged elastic band also joins its own ends, at its top, and a low one that failed to was run longer, with twice the images. A band can step over a narrow saddle or a gain, or pass through a minimum or a hop that spans the cell, and so may join its ends too low. The search paired only minima whose O lie within 3.5 Å in the perfect film, and tried at most two hops between two O. But the film can shift two O together, so a last stage also allowed pairs whose O lie further apart, and any hop that was guessed to be low. It tried those that were likely to lower the way across, in up to six rounds. The long-range barrier is the top of the lowest way that was found from a site to its own periodic image, over the cell's lowest site, without the zero-point energy. The diffusivity D is that of one defect in equilibrium on the whole periodic network, as the mean of three axes. The search aims at the lowest way in any direction, so D is often that of one channel, which repeats from cell to cell. Rates are from harmonic transition-state theory with quantum modes and no thermal expansion, times Skodje and Truhlar's tunnelling factor for a parabolic barrier. A prefactor is one saddle's rate divided by exp(−barrier/kT), so it includes the zero-point energy, which the barrier leaves out. Every method's rate has r²SCAN's prefactor, in which any other mode within 15 cm⁻¹ of zero counts as 15. The modes are the whole cell's, at the search's settings. A site's share of the time includes its vibrations' free energy, and a rate from the lowest site counts only for that site's share. Only the sites and saddles that matter most were converged at 540 eV, and have their own hybrids and modes. The rest keep the search's energies, moved as those moved on average, though a hybrid can reorder them by a few tenths of an eV. A linear fit of ours, of the hybrids' energies to interatomic distances, then picked any further minima of charge +1 that a hybrid might put under the lowest, and up to three of those were converged too. One was passed over if it lay in another relaxed film, or if its own or a neighbour's undoing showed a gain in r²SCAN, or by that fit one of over half its depth in a hybrid. No value is the fit's. It also picked saddles to converge, where their assumed heights made a hybrid's way across seem too low or too high. A step's free energy is never taken as lower than that of either end. Where unconverged minima more than halved D in that way, the weightiest were converged too. A missed hop would make D too low, and a missed deeper site too high. A real film also has rarer and deeper sites than one cell, and other defects that trap, so fewer defects should move more slowly there. A formation energy has the Fermi level at the same method's conduction edge, with the atoms at rest, counts O from ½O₂ and H from ½H₂, and has Kumagai and Oba's correction for a charge's images, as the mean over the cell's converged structures at that charge. The level is the Fermi level at which the lowest forms that were found at the two charges tie, wherever they lie in the cell. It's counted from that edge, so one in the gap is negative. D at the edge is for the Fermi level at the conduction edge, if the proton freely becomes the cell's lowest hydride or, where that was searched, its lowest hydroxyl beside two trapped electrons, which are assumed not to move. It counts H's own three modes in each. A hydride can in fact hop, which may raise it by several decades where the (+1/−1) level is in the gap, while a lower form at −1 would lower it. A metal counts as bonded to O and to H within 2.65 and 2.45 Å for In. A bond to O is broken or made if it passes that by 0.15 Å on both sides.", "film's_making": "The film is modelled by 6 cubic and periodic cells of 150 atoms, with no surface and no hydrogen of their own. They're fully oxidised (In at +3), so no cation dopes them, and they have no carriers. A learned potential cooled each from a melt, at 30 K/ps from 1,900 to 700 K, at no pressure. 6 more of this film's cells were dropped for beginning to crystallise. r²SCAN relaxed the cells to zero pressure, though a cube keeps a shear stress, mostly of 1 to 2 GPa, and aged them: it put a vacancy (neutral, and +2) or a proton at each O, or a hydride beside each metal atom, relaxed, undid that and relaxed again, and kept forms that were over 0.04 eV lower with no O–O or metal–metal bond. A wider search can still find lower ones. A sputtered or ALD film isn't made so, and its structure may differ.", "known_errors": "The following tests are of the same methods in amorphous In–Ga–Zn oxides, and not in this film. In six cells of different compositions, r²SCAN's search went on with more starts at every O and about 70% more hops, but within its limits on which minima it pairs. That moved the barrier by at most 0.04 eV (3%), and D at 300 °C by at most 0.4 of a decade. An anneal by a learned potential, of 32 ps at up to 900 K, then led to a deeper site in two, by 0.12 and 0.18 eV (9 and 15% of the barrier, and about a decade in D), or in all six, by up to 0.5, if changes that span the cell count. In 14 cells the lowest site and the two weightiest saddles were converged again in a cell eight times as large, in r²SCAN at the lower cutoff and with no new search. The heights of 27 saddles moved by 0.12 eV (root mean square; 9% of the mean barrier), and by up to 0.3, while 1 didn't converge. None of those cells was of lowered density. Some of a site's depth in a hybrid may be a gain of the film's that r²SCAN lacks. The remaining tests were of single hops in such films. At the full cutoff and with opposite finite differences, 12 hops' r²SCAN prefactors moved by 0.08 of a decade (root mean square; 20%), but the harmonic approximation itself wasn't tested. At the same structures, 31 r²SCAN barriers differed in VASP by 0.05 eV (root mean square; 6%). Against the RPA at the same structures, 36 barriers of defects with H were on average 12% lower in r²SCAN, and 7 to 8% in HSE06 and DD-PBE0, while HISS's scattered by 12%. For 24 of bare vacancies, the root mean square difference was 5% in HSE06 and DD-PBE0, 10% in r²SCAN and 14% in HISS.", "lab_check": "Nothing that this method gives for defects in this film has been checked against measurements. Against six measured amorphous oxides with Sn or Mg, HSE06's gaps were on average 31% too narrow, and HISS's and DD-PBE0's 12 and 15% off (root mean squares). What follows is of the same method in oxides of In, Ga and Zn alone. For H⁺ in crystalline In₂O₃, HSE06's diffusivity at 450 °C was 6 times the measured one, within our bar of 30 times, but its activation energy was 44% (0.21 eV) too high, which misses our bar of 25%. In amorphous InGaZnO₄, HSE06's diffusivity (a geometric mean of eight cells) was off from four measured ones by a factor of 12 (from the logarithms' root mean square), within the bar of 30, being about 12 times too low at 100 °C and 19 times too high at 400. Its activation energy was 54% (0.44 eV) over the slope through those four, which misses the bar of 25%, and the other methods' were 46 to 68% over. The search was widened after the first comparison, in which HSE06 had a factor of 14 and 61%. The four are from one study, by way of a later paper's figure, of films rich in H whose ratio we took to be 1:1:1, and don't lie on one line: deuterium's slope up to 200 °C is 0.89 eV, and H's from 300 °C is 1.29. In crystalline ZnO, where we set no bar as measured slopes disagree, HSE06's diffusivity at 300 °C was about 85 times two measured ones, which traps may lower. Models of films' anneals and transistors' drift that were built on like calculations have missed their tests against measurements.", "cell": {"name": "cell 3", "atoms": "In60 O90", "side_Å": 12.55, "film's_density_g/cm³": 7.01, "defects_per_cm³": "5e+20"}, "search": "408 relaxations and 395 tried hops (35 of them in the last stage) gave 358 minima and 312 saddles that were kept. Of those, 9 sites and 19 tops were converged at 540 eV and kept, which in r²SCAN at 300 °C have 99% of the defect's time and 71% of the resistance. The main ones are given.", "lowest_sites": [{"site": "O 131 (In3)", "hydrogen": [{"nearest_O_Å": 0.991, "next_O_Å": 1.67, "between_those_O_Å": 2.64, "nearest_O's_metals": "In at 2.14 Å (6 O), In at 2.17 Å (6 O), In at 2.45 Å (6 O)", "Bader_charge_e": 0.61}], "film's_change": {"furthest_move": "O by 0.78 Å", "move_over_0.5_Å": "4 O", "bonds_broken": "3 In–O", "bonds_made": "2 In–O"}, "over_the_lowest_eV": {"r²SCAN": 0.0, "HSE06": 0.0, "DD-PBE0": 0.0, "HISS": 0.0, "HSE06, relaxed": 0.0}, "share_of_the_defect's_time_in_r²SCAN": {"100 °C": "16%", "400 °C": "10%"}}, {"site": "O 131 (In3)", "hydrogen": [{"nearest_O_Å": 0.988, "next_O_Å": 1.7, "between_those_O_Å": 2.66, "nearest_O's_metals": "In at 2.12 Å (5 O), In at 2.17 Å (6 O), In at 2.40 Å (6 O)", "Bader_charge_e": 0.61}], "film's_change": {"furthest_move": "O by 0.82 Å", "move_over_0.5_Å": "4 O and 1 In", "bonds_broken": "4 In–O", "bonds_made": "4 In–O"}, "over_the_lowest_eV": {"r²SCAN": 0.02, "HSE06": 0.06, "DD-PBE0": 0.06, "HISS": 0.1, "HSE06, relaxed": 0.0}, "share_of_the_defect's_time_in_r²SCAN": {"100 °C": "23%", "400 °C": "16%"}, "notes": ["Converging it again in HSE06 moved an atom by 0.6 Å, to the same structure as another site, so the two count once in relaxed HSE06."]}, {"site": "O 97 (In4)", "hydrogen": [{"nearest_O_Å": 1.009, "next_O_Å": 1.6, "between_those_O_Å": 2.58, "nearest_O's_metals": "In at 2.10 Å (6 O), In at 2.21 Å (6 O), In at 2.42 Å (6 O)", "Bader_charge_e": 0.62}], "film's_change": {"furthest_move": "O by 1.35 Å", "move_over_0.5_Å": "2 O and 1 In", "bonds_broken": "3 In–O", "bonds_made": "3 In–O"}, "over_the_lowest_eV": {"r²SCAN": 0.02, "HSE06": 0.1, "DD-PBE0": 0.09, "HISS": 0.19, "HSE06, relaxed": 0.1}, "share_of_the_defect's_time_in_r²SCAN": {"100 °C": "49%", "400 °C": "32%"}}], "lowest_way_across_in_r²SCAN": {"steps": 20, "sites": "O 70 (In4), O 137 (In4), O 100 (In3), O 97 (In4), O 73 (In3), O 131 (In3), O 72 (In4), O 145 (In3), O 96 (In3), O 70 (In4)"}, "limiting_steps": [{"step": "the proton moves to another O", "top": "a saddle", "sites": ["In3", "In4"], "H_moves_Å": 1.24, "film's_change": {"furthest_move": "O by 0.33 Å"}, "hydrogen": [{"nearest_O_Å": 1.2, "next_O_Å": 1.21, "between_those_O_Å": 2.39, "nearest_O's_metals": "In at 2.07 Å (5 O), In at 2.18 Å (6 O), In at 2.32 Å (6 O)", "Bader_charge_e": 0.6}], "atoms_within_3.5_Å_of_the_moving_H_xyz": "H 0.00 0.00 0.00; O 0.16 0.88 0.80; O -0.44 -0.73 -0.86; In -1.15 1.58 -0.79; In -0.53 -0.37 2.30; In 1.12 -2.12 -0.60; O 1.40 -1.40 1.49; O 0.77 2.61 -1.06; O 2.10 -0.68 -1.92; In 2.27 0.63 1.74; O -2.99 0.58 -0.18; In -2.14 -1.28 -1.99; In 2.41 1.41 -1.85; O -2.06 0.94 -2.59; O -1.73 -1.99 2.24; O 3.34 1.01 0.03", "imaginary_wavenumber_cm⁻¹": 796, "over_the_lowest_site_eV": {"r²SCAN": 1.3, "HSE06": 1.29, "DD-PBE0": 1.3, "HISS": 1.37, "HSE06, relaxed": 1.3}, "prefactor_from_r²SCAN's_lowest_site_THz": {"100 °C": 1100.0, "200 °C": 510.0, "300 °C": 320.0, "400 °C": 230.0}, "share_of_the_network's_resistance_in_r²SCAN": {"100 °C": "20%", "400 °C": "7%"}, "sets_the_barrier_in": ["HISS"]}, {"step": "the proton turns on its O", "top": "a saddle", "sites": ["In3"], "H_moves_Å": 2.48, "film's_change": {"furthest_move": "O by 1.10 Å", "move_over_0.5_Å": "2 O and 1 In", "bonds_broken": "3 In–O", "bonds_made": "3 In–O"}, "hydrogen": [{"nearest_O_Å": 0.981, "next_O_Å": 1.81, "between_those_O_Å": 2.55, "nearest_O's_metals": "In at 2.22 Å (5 O), In at 2.25 Å (6 O), In at 2.33 Å (6 O)", "Bader_charge_e": 0.55}], "atoms_within_3.5_Å_of_the_moving_H_xyz": "H 0.00 0.00 0.00; O -0.01 0.64 0.75; O 0.75 0.16 -1.64; In 2.16 0.45 0.19; In -1.48 1.58 -0.61; O -2.54 -0.02 0.45; In -1.29 -0.74 2.12; O 2.14 -1.62 -0.27; O 0.69 -1.50 2.28; In 0.80 -1.97 -1.89; O -2.09 0.46 -2.32; In -2.79 -1.33 -1.33; O -0.27 3.22 -0.96", "imaginary_wavenumber_cm⁻¹": 46, "over_the_lowest_site_eV": {"r²SCAN": 1.15, "HSE06": 1.15, "DD-PBE0": 1.15, "HISS": 1.19, "HSE06, relaxed": 1.13}, "prefactor_from_r²SCAN's_lowest_site_THz": {"100 °C": 2.3, "200 °C": 2.6, "300 °C": 2.8, "400 °C": 2.9}, "share_of_the_network's_resistance_in_r²SCAN": {"100 °C": "12%", "400 °C": "17%"}}, {"step": "the proton turns on its O", "top": "a saddle", "sites": ["In3"], "H_moves_Å": 1.57, "film's_change": {"furthest_move": "O by 0.34 Å"}, "hydrogen": [{"nearest_O_Å": 0.972, "next_O_Å": 1.87, "between_those_O_Å": 2.71, "nearest_O's_metals": "In at 2.14 Å (6 O), In at 2.15 Å (6 O), In at 2.44 Å (6 O)", "Bader_charge_e": 0.57}], "atoms_within_3.5_Å_of_the_moving_H_xyz": "H 0.00 0.00 0.00; O -0.06 -0.36 -0.90; O 0.44 1.52 0.99; In -0.77 1.97 -0.72; In 1.56 -1.73 -0.55; In -0.18 0.13 2.40; O 1.69 -0.92 1.51; O -2.57 0.85 -0.15; In -1.86 -0.87 -1.94; O -1.43 -1.47 2.26; O 2.47 -0.27 -1.86; O -1.70 1.36 -2.52; In 2.60 1.10 1.78; O 1.13 3.01 -1.05; O -1.72 -2.73 -1.08; O 0.76 -3.37 0.53", "imaginary_wavenumber_cm⁻¹": 282, "over_the_lowest_site_eV": {"r²SCAN": 1.17, "HSE06": 1.14, "DD-PBE0": 1.14, "HISS": 1.17, "HSE06, relaxed": 1.15}, "prefactor_from_r²SCAN's_lowest_site_THz": {"100 °C": 4.6, "200 °C": 4.7, "300 °C": 4.9, "400 °C": 5.0}, "share_of_the_network's_resistance_in_r²SCAN": {"100 °C": "12%", "400 °C": "7%"}}, {"step": "the proton moves to another O", "top": "a saddle", "sites": ["In3", "In4"], "H_moves_Å": 1.02, "film's_change": {"furthest_move": "O by 0.72 Å", "move_over_0.5_Å": "1 O", "bonds_made": "1 In–O"}, "hydrogen": [{"nearest_O_Å": 1.159, "next_O_Å": 1.25, "between_those_O_Å": 2.39, "nearest_O's_metals": "In at 2.08 Å (5 O), In at 2.15 Å (6 O), In at 2.35 Å (6 O)", "Bader_charge_e": 0.6}], "atoms_within_3.5_Å_of_the_moving_H_xyz": "H 0.00 0.00 0.00; O 0.21 0.86 0.75; O -0.46 -0.80 -0.84; In -1.14 1.73 -0.68; In -0.45 -0.31 2.33; In 1.12 -2.13 -0.59; O 1.50 -1.34 1.49; O 2.14 -0.65 -1.91; In 2.33 0.70 1.74; O 0.76 2.76 -0.97; O -2.96 0.80 -0.05; In 2.20 1.44 -1.77; In -2.14 -1.22 -2.00; O -2.02 1.03 -2.49; O -1.52 -2.03 2.27", "imaginary_wavenumber_cm⁻¹": 548, "over_the_lowest_site_eV": {"r²SCAN": 1.23, "HSE06": 1.23, "DD-PBE0": 1.23, "HISS": 1.3, "HSE06, relaxed": 1.23}, "prefactor_from_r²SCAN's_lowest_site_THz": {"100 °C": 430.0, "200 °C": 230.0, "300 °C": 160.0, "400 °C": 120.0}, "share_of_the_network's_resistance_in_r²SCAN": {"100 °C": "5%", "400 °C": "3%"}, "sets_the_barrier_in": ["r²SCAN"]}, {"step": "the film rearranges about the defect", "top": "a saddle", "sites": ["In4"], "H_moves_Å": 0.44, "film's_change": {"furthest_move": "O by 0.81 Å", "move_over_0.5_Å": "3 O and 1 In", "bonds_broken": "2 In–O", "bonds_made": "4 In–O"}, "hydrogen": [{"nearest_O_Å": 0.979, "next_O_Å": 1.8, "between_those_O_Å": 2.6, "nearest_O's_metals": "In at 2.16 Å (6 O), In at 2.21 Å (6 O), In at 2.33 Å (6 O)", "Bader_charge_e": 0.58}], "atoms_within_3.5_Å_of_the_moving_H_xyz": "H 0.00 0.00 0.00; O -0.15 0.72 0.64; O -0.97 -0.94 -1.18; O 1.10 -1.54 1.15; In -1.58 1.26 -0.96; In -0.78 -0.64 2.19; In 0.63 -2.29 -0.92; In 2.01 0.52 1.51; O 0.27 2.45 -1.32; O 1.68 -0.86 -2.24; In 1.79 1.22 -2.11; O 2.91 0.79 -0.35; O 0.63 0.59 3.24", "imaginary_wavenumber_cm⁻¹": 59, "over_the_lowest_site_eV": {"r²SCAN": 1.2, "HSE06": 1.27, "DD-PBE0": 1.26, "HISS": 1.42, "HSE06, relaxed": 1.29}, "prefactor_from_r²SCAN's_lowest_site_THz": {"100 °C": 20.0, "200 °C": 19.0, "300 °C": 19.0, "400 °C": 19.0}, "share_of_the_network's_resistance_in_r²SCAN": {"100 °C": "0%", "400 °C": "0%"}, "sets_the_barrier_in": ["HSE06", "DD-PBE0", "HSE06, relaxed"]}], "long-range_barrier_eV": {"r²SCAN": 1.23, "HSE06": 1.27, "DD-PBE0": 1.26, "HISS": 1.38, "HSE06, relaxed": 1.29}, "its_range_across_methods": {"eV": 0.14, "percent_of_their_mean": 11}, "that_barrier_plus_the_lowest_site's_formation_energy_eV": {"r²SCAN": -0.54, "HSE06": -0.39, "DD-PBE0": -0.14, "HISS": 0.04, "HSE06, relaxed": -0.35}, "level_(+1/−1)_between_the_lowest_forms,_with_H⁻_alone_at_−1,_from_the_conduction_edge_eV": {"r²SCAN": 1.67, "HSE06": 1.58, "DD-PBE0": 1.32, "HISS": 1.2, "HSE06, relaxed": 1.55}, "that_level_with_the_lower_of_H⁻_and_a_hydroxyl_beside_two_trapped_electrons_eV": {"r²SCAN": 1.61, "HSE06": 1.52, "DD-PBE0": 1.26, "HISS": 1.2, "HSE06, relaxed": 1.49}, "methods_agree_on_that_one's_sign": true, "note_on_it": "In r²SCAN and HSE06 it rests on a shallow trap, whose electrons the band may take in a larger cell.", "diffusivity": {"100 °C": {"log10_of_D_in_cm²/s": {"r²SCAN": -17.9, "HSE06": -17.5, "DD-PBE0": -17.6, "HISS": -18.5, "HSE06, relaxed": -17.5}, "range_in_decades": 1.0, "log10_of_D_at_the_edge": "the same", "proton's_over_deuteron's_in_r²SCAN": 2.4}, "200 °C": {"log10_of_D_in_cm²/s": {"r²SCAN": -14.7, "HSE06": -14.4, "DD-PBE0": -14.4, "HISS": -15.1, "HSE06, relaxed": -14.2}, "range_in_decades": 0.9, "log10_of_D_at_the_edge": "the same", "proton's_over_deuteron's_in_r²SCAN": 1.9}, "300 °C": {"log10_of_D_in_cm²/s": {"r²SCAN": -12.6, "HSE06": -12.3, "DD-PBE0": -12.4, "HISS": -13.0, "HSE06, relaxed": -12.2}, "range_in_decades": 0.8, "log10_of_D_at_the_edge": "the same", "proton's_over_deuteron's_in_r²SCAN": 1.6}, "400 °C": {"log10_of_D_in_cm²/s": {"r²SCAN": -11.1, "HSE06": -10.9, "DD-PBE0": -11.0, "HISS": -11.5, "HSE06, relaxed": -10.7}, "range_in_decades": 0.8, "log10_of_D_at_the_edge": "the same", "proton's_over_deuteron's_in_r²SCAN": 1.5}}, "Arrhenius_fit_of_D": {"activation_energy_eV": {"r²SCAN": 1.13, "HSE06": 1.1, "DD-PBE0": 1.1, "HISS": 1.16, "HSE06, relaxed": 1.12}, "log10_of_D0_in_cm²/s": {"r²SCAN": -2.7, "HSE06": -2.7, "DD-PBE0": -2.7, "HISS": -2.8, "HSE06, relaxed": -2.3}}, "notes": ["The defect was undone at 38 minima of charge +1, and the film gained under 0.05 eV at each.", "The last stage ended with some hops still worth trying."], "run_times": ["rough r²SCAN relaxations of a search, in our DFT code, 44 runs (150 atoms): 29 to 340 s each on 4 vCPUs (AMD EPYC, Intel Xeon).", "rough r²SCAN searches for saddles, from guesses or nudged elastic bands, with their descents, in our DFT code, 394 runs (151 atoms): 71 to 3,239 s each on 4 vCPUs (AMD EPYC, Intel Xeon).", "r²SCAN relaxation and single point, in our DFT code, 9 runs (151 atoms): 163 to 621 s each on 8 vCPUs (AMD EPYC, Intel Xeon).", "single points in HSE06, DD-PBE0, HISS, with the search for lower states, in our DFT code, 28 runs (151 atoms): 34 to 62 s each on one H100.", "HSE06 relaxation and single point, in our DFT code, 9 runs (151 atoms): 19 to 34 s each on one H100.", "the whole cell's rough r²SCAN force constants, by finite differences, in our DFT code, 28 runs (151 atoms): 105 to 159 s each on one H100.", "r²SCAN saddle search and single point, in our DFT code, 19 runs (151 atoms): 154 to 709 s each on 8 vCPUs (AMD EPYC, Intel Xeon).", "HSE06 saddle search and single point, in our DFT code, 19 runs (151 atoms): 25 to 45 s each on one H100.", "the molecule H₂ in each method, in our DFT code (2 atoms): 105 s on 8 vCPUs (AMD EPYC)."]}